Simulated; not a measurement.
{"formula": "TlNiCo3O8", "space_group": "C2/m", "property": "electric field gradients and quadrupole couplings", "method": {"name": "r²SCAN+U (U = 2.4 eV on Ni and 2.3 eV on Co)", "program": "our DFT code", "known_error": "In our tests on 74 crystals, none a known magnet or with a U, 83 quadrupole couplings lay typically 10% from the measured ones, but small ones can be far off, and in four salts with nearly degenerate d orbitals Fe's Mössbauer splittings were mostly 1.6 to 3 times too large."}, "notes": ["The gradients are for atoms at rest. Vzz is the tensor's principal value of largest size. A coupling is the size of eQVzz/h, for the isotope's tabulated quadrupole moment Q (Stone, IAEA, INDC(NDS)-0833, 2021). A site's number counts its element's sites in the structure's order.", "Spin–orbit coupling is left out, which can move the gradients at and beside Tl. In our tests it moved some heavy elements' by next to nothing, and Bi's in Bi₂Se₃ by over half.", "The gradient at Ni is less sure than the known error says. In our repeats of gradients over 0.3 × 10²¹ V/m² that passed our other checks, our DFT code's and VASP's sizes differed by over a quarter at 17 of 48 sites of Ni and 12 of 44 of Ir, against 4% of all others.", "We haven't compared a gradient at Tl with measurement, so the known error doesn't cover it.", "The gradients are those of the magnetic state, whose order, uneven filling of the orbitals or slight distortion can give a site a gradient or an asymmetry that the structure's symmetry forbids. Where it makes a site's atoms differ, the largest is given. An NQR line leaves out the hyperfine field of that order, which would split it.", "The remaining notes are on the crystal's structure and ground state.", "In our tests on oxides, the gap in r²SCAN with a U missed measured ones by 0.5 eV on average, and was about as often too wide as too narrow.", "r²SCAN+U can choose the wrong magnetic order, or give one to a crystal that really has none.", "With a U, an order of the d orbitals can distort a crystal far more than it really does."], "caution": "Some of these results are doubtful; see the notes after them.", "values": {"sites": {"Tl": {"Vzz_1e21_V_per_m2": -44.9, "asymmetry": 0.39}, "Ni": {"Vzz_1e21_V_per_m2": 1.27, "asymmetry": 0.55, "isotope": "61Ni", "quadrupole_coupling_size_MHz": 4.96, "highest_NQR_line_MHz": 2.6}, "Co1": {"Vzz_1e21_V_per_m2": -11.6, "asymmetry": 0.95, "Vzz_axis": "along b", "isotope": "59Co", "quadrupole_coupling_size_MHz": 118, "highest_NQR_line_MHz": 22.8}, "Co2": {"Vzz_1e21_V_per_m2": -3.25, "asymmetry": 0.42, "Vzz_axis": "towards a neighbouring O", "isotope": "59Co", "quadrupole_coupling_size_MHz": 33.0, "highest_NQR_line_MHz": 6.94}, "O1": {"Vzz_1e21_V_per_m2": 3.79, "asymmetry": 0.52, "isotope": "17O", "quadrupole_coupling_size_MHz": 2.34, "highest_NQR_line_MHz": 0.671}, "O2": {"Vzz_1e21_V_per_m2": 8.58, "asymmetry": 0.47, "isotope": "17O", "quadrupole_coupling_size_MHz": 5.31, "highest_NQR_line_MHz": 1.53}, "O3": {"Vzz_1e21_V_per_m2": -4.16, "asymmetry": 0.74, "isotope": "17O", "quadrupole_coupling_size_MHz": 2.58, "highest_NQR_line_MHz": 0.712}}}, "structure": {"cell": {"a": 9.811, "b": 5.621, "c": 6.526, "beta": 122.82}, "sites": [["Tl", "2a", 0, 0, 0], ["Ni", "2d", 0, 0.5, 0.5], ["Co", "2c", 0, 0, 0.5], ["Co", "4f", 0.25, 0.25, 0.5], ["O", "4i", 0.2244, 0, 0.6713], ["O", "4i", 0.2463, 0, 0.3027], ["O", "8j", 0.0214, 0.2492, 0.3244]], "relaxed_in": "r²SCAN+U (U = 2.4 eV on Ni and 2.3 eV on Co)", "starting_structure": "a calculated one, made by putting other elements into a structure from the Materials Project or the Crystallography Open Database and relaxing it with the learned potential PET-OMat"}, "ground_state": {"method": "r²SCAN+U", "program": "our DFT code", "energy_above_hull_meV_per_atom": 87, "magnetic_order": "antiferromagnetic"}, "notes_on_the_results": {"notes": ["By Löwdin's projections, Co1's d orbitals hold 7.09 electrons, and dxy + dx²−y² − (dxz + dyz)/2 − dz² is −0.40, with z along the axis of Vzz; Co2's d orbitals hold 7.28 electrons, and dxy + dx²−y² − (dxz + dyz)/2 − dz² is −0.09, with z along the axis of Vzz. These counts move charge from anions to cations, so they compare only between sites with like neighbours, and to about 0.03 electron. A positive imbalance makes Vzz more positive, but uneven p orbitals, which aren't counted, often outweigh it.", "Where the asymmetry is near 1, Vzz's sign and axis say little.", "The remaining notes are on the crystal's structure and ground state.", "The crystal's relaxation began in space group R-3m with 13 atoms in the primitive cell, and didn't keep that symmetry.", "The electrons with a U may settle in several states, and this is the lowest that a search found in this cell."]}, "run_times": {"this_property": ["Our DFT code, r²SCAN+U single point with electric field gradients (26 atoms, 144 k-points, spin-polarised): 2.8 min on 16 vCPUs (Intel Xeon).", "Our DFT code, r²SCAN+U single point (26 atoms, 144 k-points, spin-polarised): 2.6 min on 16 vCPUs (Intel Xeon).", "Together these used 87 vCPU-minutes."]}}